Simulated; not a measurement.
{"formula": "InMoO4F", "space_group": "C2/m", "property": "quasiparticle band gap", "method": {"name": "G₀W₀ from r²SCAN, without phonons or spin–orbit coupling, but for the values that name the coupling", "program": "dft", "known_error": "In our tests on 47 oxides of early transition metals, G₀W₀ from r²SCAN was nearly always too wide: by 0.3 eV on average against ten band gaps, and by 1.2 against 37 edges of absorption. With Ti, V or Cr that is probably partly because our basis is incomplete."}, "notes": ["For the gap with spin–orbit coupling, each band edge is moved as the coupling moves it in r²SCAN.", "Excitons absorb light below this gap: by some tens of meV in a covalent semiconductor, by up to several tenths of an eV in an oxide, and by 1 to 4 eV where molecular ions or separate groups, such as NO₂⁻ or VO₄³⁻, hold them.", "The DFT code gives the quasiparticle levels, and our own scripts extrapolate them in plane waves and k-points and interpolate them onto a denser mesh of k-points.", "Coordinates of k are in the reciprocal axes of the conventional cell."], "structure": {"cell": {"a": 9.12, "b": 7.111, "c": 8.346, "beta": 118.08}, "sites": [["In", "4i", 0.1782, 0, 0.1925], ["Mo", "4i", 0.3617, 0, 0.7035], ["O", "4i", 0.2234, 0, 0.468], ["O", "4i", 0.4331, 0, 0.2636], ["O", "8j", 0.1721, 0.2986, 0.1957], ["F", "4i", 0.0833, 0, 0.9089]], "relaxed_in": "r²SCAN", "starting_structure": "a calculated one from the Alexandria database"}, "values": {"band_gap_eV": 6.62, "gap_type": "indirect", "valence_top_at": "Γ", "conduction_bottom_at": "near k = (0.71, 0, 0)", "least_direct_gap_eV": 6.72, "least_direct_gap_at": "zone-boundary point k = (0, 0, 0.5)", "numerical_error_eV": 0.07, "quasiparticle_weight_at_valence_top": 0.75, "quasiparticle_weight_at_conduction_bottom": 0.8, "gap_between_the_same_states_in_r²SCAN_eV": 4.4, "gap_between_the_same_states_with_bare_exchange_eV": 14.6, "band_gap_with_spin_orbit_eV": 6.62, "least_direct_gap_with_spin_orbit_eV": 6.72}, "ground_state": {"method": "r²SCAN", "program": "dft", "energy_above_hull_meV_per_atom": 11, "band_gap_eV": 4.39, "magnetic_order": "none"}, "notes_on_the_results": {"notes": ["On 32 k-points, with the screening and the empty bands cut off at 100 eV, G₀W₀'s gap is an unconverged 6.53 eV. Extrapolating the mesh, from 16 and 32 points, changes that by −0.01 eV. Extrapolating the basis, by runs with harder PAW files and cutoffs of up to 260 eV on a coarser mesh, and by a remainder that is fitted to higher cutoffs in small cells, changes it by +0.09 eV. An edge lies between the mesh's points, where the correction is interpolated. The numerical error is about ±0.07 eV, mostly from the basis.", "Spin–orbit coupling changes r²SCAN's gap by under 0.02 eV."]}, "run_times": {"this_property": ["G₀W₀@r²SCAN quasiparticle energies with their ground state, 4 runs (14 atoms): from 15 s (3 k-points, 600 bands, 100 eV screening cutoff) to 61 s (16 k-points, 600 bands, 100 eV screening cutoff) on 4 vCPUs (Intel Xeon), summing to 2.8 min.", "G₀W₀@r²SCAN quasiparticle energies with their ground state, 2 runs (14 atoms): 24 s (32 k-points, 600 bands, 100 eV screening cutoff) and 36 s (3 k-points, 2,339 bands, 260 eV screening cutoff) on 16 vCPUs.", "r²SCAN single point with band energies, 2 runs (14 atoms, 45 k-points): 10 s (bands at 4 k-points) and 13 s (bands at 13 k-points) on 4 vCPUs (Intel Xeon).", "r²SCAN+SOC single point with band energies (14 atoms, 45 k-points, with a search for the band edges over many further k-points): 28 s on 16 vCPUs (Intel Xeon).", "Together these used 36 vCPU-minutes."]}}